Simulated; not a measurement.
{"formula": "Nb5VRu6", "space_group": "Immm", "property": "electric field gradients and quadrupole couplings", "method": {"name": "r²SCAN", "program": "dft", "known_error": "In our tests on 74 crystals, 83 quadrupole couplings of various elements lay typically 10% from the measured ones, and within 25% four times in five, though small ones can be far off."}, "notes": ["The gradients are for atoms at rest. Vzz is the tensor's principal value of largest size. A coupling is the size of eQVzz/h, for the isotope's tabulated quadrupole moment Q (Stone, IAEA, INDC(NDS)-0833, 2021). A site's number counts its element's sites in the structure's order."], "caution": "Some of these results are doubtful; see the notes after them.", "values": {"sites": {"Nb1": {"Vzz_1e21_V_per_m2": 2.74, "asymmetry": 0.27, "Vzz_axis": "along a", "isotope": "93Nb", "quadrupole_coupling_size_MHz": 21.2, "highest_NQR_line_MHz": 3.51}, "Nb2": {"Vzz_1e21_V_per_m2": 0.82, "asymmetry": 0.17, "Vzz_axis": "along c", "isotope": "93Nb", "quadrupole_coupling_size_MHz": 6.36, "highest_NQR_line_MHz": 1.06}, "Nb3": {"Vzz_1e21_V_per_m2": 2.81, "asymmetry": 0.14, "Vzz_axis": "along a", "isotope": "93Nb", "quadrupole_coupling_size_MHz": 21.7, "highest_NQR_line_MHz": 3.62}, "V": {"Vzz_1e21_V_per_m2": -2.17, "asymmetry": 0.91, "isotope": "51V", "quadrupole_coupling_size_MHz": 2.72, "highest_NQR_line_MHz": 0.532}, "Ru1": {"Vzz_1e21_V_per_m2": -5.71, "asymmetry": 0.23, "isotope": "101Ru", "quadrupole_coupling_size_MHz": 63.5, "highest_NQR_line_MHz": 18.8}, "Ru2": {"Vzz_1e21_V_per_m2": 4.55, "asymmetry": 0.68, "isotope": "101Ru", "quadrupole_coupling_size_MHz": 50.6, "highest_NQR_line_MHz": 14.1}}}, "structure": {"cell": {"a": 4.291, "b": 6.862, "c": 12.504}, "sites": [["Nb", "2a", 0, 0, 0], ["Nb", "4i", 0, 0, 0.3177], ["Nb", "4j", 0.5, 0, 0.141], ["V", "2d", 0.5, 0, 0.5], ["Ru", "4h", 0, 0.2076, 0.5], ["Ru", "8l", 0, 0.2774, 0.165]], "relaxed_in": "r²SCAN", "starting_structure": "a calculated one from the Alexandria database"}, "ground_state": {"method": "r²SCAN", "program": "dft", "energy_above_hull_meV_per_atom": 2, "magnetic_order": "none"}, "notes_on_the_results": {"notes": ["At Nb2, a coarser mesh of k-points changes the gradient by 11%.", "By Löwdin's projections, Nb1's d orbitals hold 4.32 electrons, and dxy + dx²−y² − (dxz + dyz)/2 − dz² is −0.13, with z along the axis of Vzz; Nb2's d orbitals hold 4.16 electrons, and dxy + dx²−y² − (dxz + dyz)/2 − dz² is −0.05, with z along the axis of Vzz; Nb3's d orbitals hold 4.18 electrons, and dxy + dx²−y² − (dxz + dyz)/2 − dz² is −0.01, with z along the axis of Vzz. These counts move charge from anions to cations, so they compare only between sites with like neighbours, and to about 0.03 electron. A positive imbalance makes Vzz more positive, but uneven p orbitals, which aren't counted, often outweigh it.", "At V, Ru1 and Ru2, a coarser mesh of k-points may change the gradient by up to a quarter, or by 0.04 × 10²¹ V/m² where it is small.", "Where the asymmetry is near 1, Vzz's sign and axis say little."]}, "run_times": {"this_property": ["r²SCAN single point with electric field gradients (12 atoms, 1,080 k-points): 19 s on 16 vCPUs (AMD EPYC).", "r²SCAN single point with electric field gradients (12 atoms, 480 k-points): 34 s on 4 vCPUs (AMD EPYC).", "r²SCAN single point (12 atoms, 480 k-points): 52 s on 4 vCPUs (AMD EPYC).", "Together these used 11 vCPU-minutes."]}}